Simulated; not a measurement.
{"material": "amorphous Al₇₆Hf₁₃Zr₁₁ oxynitride with 37% N", "nominal_atomic_percent": {"Al": 32.11, "Hf": 5.49, "N": 21.37, "O": 36.39, "Zr": 4.65}, "how_its_cells_were_made": "The learned potential PET-MAD-S 1.6 cooled 6 melts of about 102 atoms (starting temperature 3400 to 3800 K) at 76 to 83 K/ps, with its pressure corrected to DFT's, to 45% of their starting temperature, and then to 300 K in a few ps. VASP, in r²SCAN+rVV10 without spin, then relaxed each glass's atoms and volume at 0 K. Springs kept the hot anions from pairing. So fast a quench leaves more disorder than a real glass has, and the composition may really crystallise or unmix.", "cell": "Number 5 of 6. One cell's values scatter about the glass's.", "atoms_in_the_cell": {"Al": 32, "Hf": 6, "N": 22, "O": 37, "Zr": 5}, "structure": {"method": "A learned potential's quench, last relaxed in r²SCAN+rVV10 by our DFT code.", "cubic_cell_side_angstrom": 10.612, "positions_angstrom": {"Al": [[4.96, 8.8, 6.88], [3.51, 6.54, 5.83], [5.06, 1.12, 7.52], [5.63, 10.0, 9.91], [5.8, 9.68, 3.87], [9.77, 6.27, 1.99], [4.07, 8.13, 1.33], [3.03, 8.97, 4.29], [4.46, 1.76, 4.6], [8.56, 0.61, 5.42], [5.08, 4.78, 4.28], [7.12, 3.07, 6.01], [7.04, 2.59, 0.09], [1.08, 8.61, 1.87], [8.35, 7.41, 0.17], [1.89, 8.87, 6.94], [4.89, 5.39, 10.55], [3.39, 6.4, 8.49], [2.52, 6.12, 3.0], [6.45, 6.8, 2.36], [0.03, 9.67, 9.43], [9.66, 6.47, 8.79], [4.64, 3.87, 7.08], [10.36, 3.45, 9.46], [7.33, 4.54, 9.02], [9.26, 8.46, 6.89], [8.23, 10.54, 0.45], [0.32, 3.74, 2.12], [6.56, 7.33, 8.81], [7.78, 4.59, 2.35], [7.13, 1.53, 2.94], [2.5, 9.14, 9.81]], "Hf": [[9.79, 3.47, 4.83], [1.32, 5.81, 10.6], [1.12, 0.89, 4.26], [3.7, 0.44, 2.04], [0.09, 6.94, 4.88], [2.8, 2.93, 9.86]], "N": [[4.03, 9.55, 0.19], [8.48, 3.12, 9.51], [1.18, 2.23, 5.83], [7.94, 6.29, 1.57], [9.5, 4.59, 2.89], [1.16, 2.49, 8.61], [6.75, 0.82, 10.27], [3.95, 2.43, 8.2], [9.06, 2.3, 6.54], [2.35, 7.21, 4.5], [3.22, 4.89, 10.07], [3.42, 7.84, 7.18], [10.18, 6.72, 0.21], [1.61, 9.99, 8.39], [5.24, 3.28, 5.33], [10.45, 7.77, 2.92], [7.87, 6.24, 9.34], [0.31, 5.1, 8.71], [3.21, 5.11, 7.05], [8.68, 7.77, 4.94], [0.33, 5.0, 5.46], [5.42, 0.84, 3.19]], "O": [[9.9, 10.58, 4.36], [6.67, 8.41, 2.96], [0.29, 2.4, 3.22], [1.27, 5.26, 2.1], [9.72, 8.34, 8.71], [8.02, 4.54, 5.41], [2.46, 7.4, 1.64], [8.74, 8.95, 1.02], [5.05, 6.49, 9.14], [3.71, 4.94, 3.29], [1.91, 9.9, 2.87], [6.75, 8.61, 10.0], [0.39, 8.15, 6.43], [1.05, 9.39, 0.28], [2.08, 9.99, 5.53], [5.21, 6.2, 5.37], [9.0, 6.62, 7.07], [6.4, 4.28, 7.5], [3.38, 1.79, 0.71], [4.23, 9.04, 2.85], [4.05, 0.92, 6.1], [2.98, 1.54, 3.61], [7.84, 2.13, 4.44], [0.65, 3.55, 0.4], [8.25, 0.46, 2.13], [5.12, 10.08, 8.15], [6.65, 1.59, 7.1], [6.46, 7.87, 7.15], [8.8, 10.19, 6.94], [6.47, 5.3, 3.35], [4.71, 9.15, 5.18], [7.2, 2.97, 1.84], [5.07, 6.66, 1.25], [9.46, 0.31, 9.78], [7.35, 10.19, 4.6], [6.09, 4.1, 10.31], [2.29, 7.37, 9.55]], "Zr": [[8.42, 1.33, 8.18], [7.42, 6.43, 5.78], [2.16, 1.2, 7.27], [8.71, 9.13, 3.23], [1.3, 4.19, 7.05]]}}, "density": {"method": "The volume that VASP's r²SCAN+rVV10 gave after the learned potential's quench.", "known_error": "It was 4% from the measured density (root mean square) in 45 oxide glasses and dense films.", "g_per_cm3": 4.57}, "thermal_conductivity": {"method": "Calculated by the harmonic theory of Allen and Feldman, in r²SCAN+rVV10 without spin, by our plane-wave PAW DFT code. That relaxed the cell's atoms again at its volume, to 0.003 eV/Å, and found its force constants by perturbation theory, at 500 eV and Γ. They were interpolated to 4×4×4 wavevectors, with the long-ranged forces of the Born charges. A mode's diffusivity sums its couplings to the others by the heat flux, and we gave that sum's delta function a Gaussian's standard deviation of 1.4 meV, which is four spacings of the lower half of the modes. The modes have Bose–Einstein statistics, and the structure is frozen at every temperature. Anharmonicity, the long free paths of sound waves, any electrons' heat and a film's interfaces are left out.", "known_error": "It usually reads low, and it failed its check on films. For about 55 bulk oxide glasses at room temperature, it gave a median 0.8 of the measured value, and 0.65 to 1.1 for eight in ten. About a quarter of those were measured as diffusivities, which we multiplied by our own heat capacities. For 19 oxide and nitride films the median was 0.8 too, but that range was 0.5 to 1.6, and it predicted the changes between one laboratory's films no better than assuming none. In–Zn and In–Ga–Zn oxides read 0.45 to 0.75, and no oxide of Hf or Zr could be checked. Other temperatures are nearly unchecked, and the cold values can be much lower still, as Si₃N₄'s was at 100 K.", "at_300_k_w_per_m_k": 1.09, "along_x_y_and_z_at_300_k_w_per_m_k": [1.01, 1.11, 1.16], "by_temperature_w_per_m_k": {"100 K": 0.419, "150 K": 0.661, "200 K": 0.848, "250 K": 0.987, "300 K": 1.09, "400 K": 1.22, "500 K": 1.3, "600 K": 1.35}}, "dielectric_response": {"method": "Perturbation theory in r²SCAN+rVV10 by our DFT code, on a shifted 2×2×2 mesh, with the ions' part from the harmonic modes at Γ. One soft mode can dominate that part in a cell.", "known_error": "These weren't themselves checked against measurements. In 356 oxide cells both constants were a median 2% above those of a method in VASP, whose static constant erred by about 25% against measured oxides. That one was 1.6 to 1.8 times too high for five of nine films with much La or Zr, and only 0.4 to 0.6 of the four highest measured constants, those of Nb₂O₅, SrTa₂O₆, LaLuO₃ and a bismuth borate.", "electronic_dielectric_constant": 4.01, "static_dielectric_constant": 12.0, "mean_born_charges_e": {"Al": 2.77, "Hf": 4.52, "N": -2.58, "O": -2.18, "Zr": 4.37}}, "run_times": ["r²SCAN+rVV10 relaxation, perturbation theory with a field and Allen–Feldman sums in our DFT code (102 atoms): 454 s on 16 vCPUs (AMD EPYC)."]}